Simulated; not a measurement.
{"fragment": "CH3", "formula": "CH3", "covered_by": "I*, 10 in the cell, or 7.3 a nm²", "face": "γ-TiAl(110)", "about": "Part of a network of reactions for the thermal atomic layer deposition of TiAl on itself. The slab was cut from the crystal at rev-vdW-DF2's lattice (a = 2.808, c = 4.064 Å), and is 8.4 Å thick, with its lowest 57% of atoms held and Al outermost. Its indices are those of the usual four-atom cell, whose a is √2 times that one. In rev-vdW-DF2 it had the lowest surface energy, by only 1 to 3%, of 8 endings of 5 low-index faces that aren't polar, each in its smallest cell, at chemical potentials midway between those of the film's equilibria with its two neighbouring solids. In rev-vdW-DF2's tests of this slab with Cl, CO and an adatom, a finer k-mesh than the energies' moved an energy of adsorption by up to 0.02 eV (1.3%), a wider cell (where the site was the same) by 0.02 eV (1.4%), and more held layers by 0.09 eV (6.0%), where the percentages are of those energies' mean size. The film is taken to be this form of the crystal, though it may grow in another, or be amorphous. The clean slab has no moment in rev-vdW-DF2, but r²SCAN+rVV10 has a magnetic state that is 5 meV an atom lower, which isn't used.", "method": "Plane-wave PAW DFT in our DFT code. rev-vdW-DF2 made the structures and vibrations, from starts that learned potentials proposed, and r²SCAN+rVV10, optB88-vdW and RPBE are single points on those structures. optB88-vdW is close kin to rev-vdW-DF2, so their agreement shows little. RPBE has no dispersion, so it binds large fragments too weakly, to the slab and to each other. A star marks what is adsorbed. Energies are electronic, with no zero-point energy unless they say so. PET-MAD ran with D3 dispersion. The slab is Al48Ti36, with its lowest 48 atoms held, in a cell of 1.37 nm² by 25 Å, with a dipole correction. Its k-mesh is 2×2 shifted for structures and 3×3 for energies, which are extrapolated from a Gaussian smearing of 0.2 eV. Each energy had a search for lower electronic states. rev-vdW-DF2's also tested for a magnet, and the other methods have spin only where it found one. In a bond or a structure the slab's atoms are marked (s) and the layer's (l), and z is from the slab's highest atom under the layer alone. Atoms count as bonded within 1.22 times the sum of their covalent radii plus 0.1 Å, and hollows of different stacking aren't told apart. Wavenumbers are with the slab held still, so by the reduced mass the stretch of a bond to one of its atoms is too low, by up to about half where that atom is much the lighter. The layer is held still too, so the stretch of a heavy atom's bond to one of its light atoms can be several times too low. The layer's copies are spectators, and whatever the equation names is added to them. Every structure has that same count, which stay whole on the slab but are arranged anew, and its energy is taken against the layer alone, as its own search arranged it, which needn't be the lowest way. What is added can squeeze the spectators into the rest of a small cell, which can cost more than on a wide face at this coverage. Only a metal atom that is added, bare or in a complex, may bond to spectators, and not if one of its ligands is their like. Any other bond to one counts as another species, and so as another step. Whether such a layer would form, or last at a process's temperature, isn't tested here.", "the_layer_alone_in_rev-vdW-DF2": {"copies_by_their_bonds": {"I to 1 Al": 4, "I to 2 Al": 4, "I to 1 Al and 2 Ti": 1, "I to 2 Al and 2 Ti": 1}, "it_rebuilds_the_face": "It moves atoms of the slab by up to about 1.8 Å."}, "known_errors": ["Against 9 binding energies of H, O and small molecules on Ru, Rh and Ir, derived from measurements, the mean absolute error was 0.33 eV (29% of the mean size) in rev-vdW-DF2, 0.49 (43%) in r²SCAN+rVV10, 0.33 (29%) in optB88-vdW and 0.29 (25%) in RPBE. In rev-vdW-DF2, all of them were too strong. RPBE's error is mostly that of NH₃ and two alkanes, which it binds too weakly or not at all. In rev-vdW-DF2, 7 differences between them of over 0.2 eV (0.61 on average) were 25% off, and 100% had the right sign. So rev-vdW-DF2 missed our pass mark (0.2 eV and 25%, with differences under 50% off and 85% right in sign). Trends between faces are barely tested. No measured case had a halogen, a precursor or a large ligand, or was on Mo or a compound.", "That check is of clean faces. Among spectators only two values were checked, water's binding among O on Ru and CO's barrier to burning among O on Rh (with 0.44 of a layer, against the measured 0.5), and the mean absolute error was 0.18 eV (20% of the mean size) in rev-vdW-DF2, 0.33 (37%) in r²SCAN+rVV10, 0.18 (21%) in optB88-vdW and 0.27 (30%) in RPBE. These are too few for a pass.", "A lower arrangement may exist. A fragment that is no step's reactant has seldom had such a start.", "Of 161 random states and tops on covered faces, a search twice as long from another seed found one lower by over 0.1 eV for 29 (18%), by 1.12 eV at most, and only a higher one for 25. It found one for 1 of the 2 that had none.", "In 14 random cases with no spin in the narrower cells, VASP's r²SCAN+rVV10 gave the saddles' heights over their two ends within 0.008 eV of this program's on average (1.0% of their mean size), and 0.04 eV at worst."], "search": "The learned potential PET-MAD relaxed 124 starts, and then 64 changes to the lowest. Some were set aside, as it bonded to a spectator (24 starts); one of the slab's atoms left its site (19 starts); a spectator rose out of contact with the slab (2 starts). Another learned potential relaxed the lowest again. DFT relaxed 5 of the proposed structures.", "reaction": "CH3(g) → CH3*", "its_energy_eV": {"covered": {"rev-vdW-DF2": -1.47, "r²SCAN+rVV10": -1.27, "optB88-vdW": -1.29, "RPBE": -0.52, "range": "0.95 eV, 84% of their mean size (0.20 eV without RPBE)", "signs": "agree"}, "clean": {"rev-vdW-DF2": -1.87, "r²SCAN+rVV10": -1.69, "optB88-vdW": -1.89, "RPBE": -1.57}}, "rise_from_the_clean_face_eV": {"rev-vdW-DF2": 0.4, "r²SCAN+rVV10": 0.41, "optB88-vdW": 0.6, "RPBE": 1.05, "range": "0.65 eV, 106% of their mean size (0.20 eV without RPBE)", "signs": "agree"}, "in_rev-vdW-DF2": {"bonded": "C to 1 Al and 2 Ti; H to 1 Ti (×2)", "bonded_on_the_clean_face": "C to 1 Al", "bonds_to_the_slab_Å": {"C1–Al(s)": [2.05], "C1–Ti(s)": [2.28, 2.35], "H2–Ti(s)": [2.06], "H3–Ti(s)": [1.93]}, "own_bonds_Å": {"C1–H2": 1.14, "C1–H3": 1.16, "C1–H4": 1.11}, "bader_charge_e": -0.98, "bader_charges_e": {"C1": -0.96, "H2": -0.04, "H3": -0.06, "H4": 0.08}, "work_function_eV": {"the_layer_alone": 4.82, "with_it": 4.82}, "wavenumbers_cm-1": "304 345 448 483 654 841 1103 1352 1470 2291 2436 2892", "to_the_nearest_spectators_Å": ["H3–I(l) 2.76", "H4–I(l) 3.16", "H4–I(l) 3.19"], "structure_Å": "C1 0.00 0.00 -0.60; H2 0.75 -0.86 -0.57; H3 0.60 0.98 -0.64; H4 -0.29 0.02 0.47; Ti(s) 0.08 -1.50 -2.41; Ti(s) 0.06 1.33 -2.46; Al(s) -1.98 -0.14 -1.13; I(l) 2.31 1.46 1.48; I(l) -1.09 -2.62 2.01; I(l) -3.30 0.97 0.96"}, "notes_on_the_results": {"doubts": ["CH3*, with the layer, moves an atom of the slab by about 2.31 Å, so it doesn't simply lie on the face as that was cut."]}, "run_times": ["a search for a fragment's layers with the learned potential PET-MAD (98 atoms): 3,513 s on 16 vCPUs (AMD EPYC).", "anneals by molecular dynamics, and relaxations with a learned potential, and not DFT (94 atoms): 126 s on one shared H100.", "relaxations with a learned potential, and not DFT, 2 runs (94 to 98 atoms): 2 to 4 s each on one shared H100.", "rev-vdW-DF2 relaxation of a slab in our DFT code, 10 runs (94 to 98 atoms): 101 to 290 s each on 16 vCPUs (AMD EPYC, Intel Xeon).", "rev-vdW-DF2 single point on a slab in our DFT code, with a search for lower electronic states, 5 runs (94 to 98 atoms): 28 to 758 s each on 16 vCPUs (AMD EPYC, Intel Xeon).", "a search for a fragment's poses with the learned potential PET-MAD (88 atoms): 101 s on 16 vCPUs (AMD EPYC).", "a search for a fragment's poses among spectators with the learned potential PET-MAD (98 atoms): 704 s on 16 vCPUs (AMD EPYC).", "r²SCAN+rVV10 single point on a slab in our DFT code, with a search for lower electronic states, 3 runs (94 to 98 atoms): 165 to 440 s each on 16 vCPUs (AMD EPYC, Intel Xeon).", "optB88-vdW single point on a slab in our DFT code, with a search for lower electronic states, 3 runs (94 to 98 atoms): 68 to 153 s each on 16 vCPUs (AMD EPYC, Intel Xeon).", "RPBE single point on a slab in our DFT code, with a search for lower electronic states, 3 runs (94 to 98 atoms): 52 to 66 s each on 16 vCPUs (AMD EPYC).", "rev-vdW-DF2 force constants of an adsorbate by finite differences in our DFT code (98 atoms): 573 s on 16 vCPUs (AMD EPYC)."]}